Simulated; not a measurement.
{"formula": "Ga2Al2As2O9", "space_group": "Pbam", "property": "point defect", "of": {"defect": "interstitial H"}, "method": {"name": "r²SCAN supercell at one k-point, searched from several starting structures in PBEsol, corrected for its size, and set against HSE06's band edges", "program": "VASP 6.6.1, with our DFT code for the band edges and the permittivity, and pydefect 0.10.1 for the correction", "known_error": "Hydrogen's levels were 0.07 eV from measured ones on average in eight semiconductors, though in wide gaps it came out deep where a shallow state is also seen; formation energies were 0.5 eV off for Schottky and Frenkel pairs, nearly all in halides, and a like calculation of neutral oxygen vacancies was 0.8 eV off."}, "notes": ["Charges from +1 to −1 were calculated, in a supercell of 60 atoms whose images lie 9.6 Å apart. There, at one mean-value k-point, away from Γ, VASP relaxed twelve defect structures with PBEsol, and then, with r²SCAN, the best at each charge that the defect held. A relaxation stops, often at its first step in the second functional, once it is predicted to gain under 4 meV more in the first or 8 meV in the second, and that gain is counted. One that runs out of steps may have up to 50 meV left. The size correction (after Kumagai and Oba) uses a static permittivity of 10.0 to 11.3 by axis.", "Only its likeliest places were calculated, so a lower one may have been missed. Only the nearest neighbours are listed, so longer bonds may be left out. HSE06 often makes so wide a gap too narrow, by a few tenths of an eV or, in the widest, by over 2 eV, so levels may lie further from one edge or both than is given, and one just inside the true gap may be missed. The edges' error also passes into the formation energies of charged states, and of those with a shallow or localised carrier.", "The remaining notes are on the crystal's structure and ground state.", "The gap in r²SCAN is typically 20 to 30% too narrow, by our tests."], "values": {"host_band_gap_eV": 5.0, "stable_charges": [1, -1], "transition_levels": [{"charges": "+1/-1", "above_valence_band_eV": 3.55, "below_conduction_band_eV": 1.44}], "formation_energy_with_fermi_level_at_valence_band_top_eV": {"+1": -1.76, "-1": 5.35}, "formation_energy_with_fermi_level_in_mid_gap_eV": 0.74, "growth_for_these_energies": {"favours_the_defect": "most", "chemical_potentials_from_elements_at_0_K_eV": {"H": -0.71}, "in_equilibrium_with": ["H₂ gas at 1000 K and 1 bar"]}}, "structure": {"cell": {"a": 7.787, "b": 7.935, "c": 5.645}, "sites": [["Ga", "4g", 0.1559, 0.3376, 0], ["Al", "4e", 0, 0, 0.245], ["As", "4h", 0.1892, 0.6851, 0.5], ["O", "2c", 0, 0.5, 0], ["O", "4g", 0.1177, 0.8988, 0], ["O", "4h", 0.1354, 0.9082, 0.5], ["O", "8i", 0.1501, 0.1942, 0.2664]], "relaxed_in": "r²SCAN", "starting_structure": "a guess, made by putting other elements into another crystal's structure, and relaxing or resizing it with learned potentials"}, "ground_state": {"method": "r²SCAN", "program": "our DFT code", "energy_above_hull_meV_per_atom": 0, "magnetic_order": "none"}, "notes_on_the_results": {"notes": ["Aligned by the mean electrostatic potential, HSE06's valence-band top lies 0.58 eV below r²SCAN's, and its conduction-band bottom 0.35 eV above r²SCAN's, whose gap is 4.07 eV with the supercell's settings. Unless it is said below, a deep level stays put while those edges move, so its depth changes by that edge's shift.", "The level (+1/−1) takes more than one electron at once (negative U), and there the charge 0 lies 0.28 eV higher with its electron self-trapped (and its self-interaction taken out).", "At a charge of +1, it has 1 O at 0.99 Å. At a charge of −1, it has 1 Ga at 1.62 Å, and one O atom has moved 0.9 Å away from it.", "The following capture's numbers are only for information, and aren't settled, since one of its two states is never stable. At a charge of 0 the defect can capture a hole from the valence-band top, which frees 3.83 eV. The atoms then move, by 2.8 amu^½ Å in mass-weighted distance, and give 1.77 eV to phonons, so the emission peaks at 2.06 eV. Of that relaxation, 0.38 eV is the correction for the cell's size, mostly for the ions' polarisation beyond it. The motion and its forces are only those within the cell. By the forces that set off that motion, the phonons' mean energy is 111 meV, and so the Huang–Rhys factor is 16. That makes the band 1.04 eV wide at half its height in the cold, and 1.06 eV at 300 K. The two states' parabolas cross 0.60 eV up, which is the classical barrier to capture without light. Any error in HSE06's gap passes into these energies. This capture is at the level (+1/0), 3.83 eV above the valence-band top and 1.17 eV below the conduction-band bottom. That isn't among the levels above, since the state at a charge of 0 misses being stable by 0.28 eV where it comes nearest. In that state the electron traps itself. 44% of its orbital is on one As, with 34% in all on three O nearby. The As's 3 bonds to O, of 1.81 to 1.84 Å, lengthen by between 0.02 and 0.32 Å. The As moves 0.25 Å relative to those neighbours. Farther out, one H at 2.80 Å moves most, by 1.00 Å.", "With the Fermi level at the valence-band top, the formation energy is 2.07 eV at a charge of 0. By these runs that charge is never stable.", "H₂ is taken as no richer than at 1000 K and 1 bar, and all else is at 0 K. Steam and hydrogen's other gaseous compounds are counted only as solids at 0 K, so in a crystal that hydrogen reduces easily the true formation energy is higher. With the Fermi level less than 1.76 eV above the valence-band top its energy is below zero, so it would form until it had pushed the Fermi level back."]}, "run_times": {"this_property": ["Our DFT code, r²SCAN single point (30 atoms, 24 k-points): 20 s on 4 vCPUs (Intel Xeon).", "Our DFT code, HSE06 single point with band energies (30 atoms, 16 k-points, bands at 2 k-points): 2.4 min on 16 vCPUs (Intel Xeon).", "Our DFT code, r²SCAN single point with band energies (30 atoms, 54 k-points, bands at 4 k-points): 34 s on 4 vCPUs (Intel Xeon).", "Our DFT code, r²SCAN DFPT Γ-point phonons, permittivity and Born charges with their ground state (30 atoms, 24 k-points, further k-points of its own for the field's response): 80 s on 16 vCPUs (Intel Xeon).", "pydefect, finite-size charge corrections, 20 runs: 2 to 3 s each on 4 vCPUs, summing to 48 s.", "Its runs, timed or not, include those on the perfect crystal, and any on an element, but not those behind its hull of competing phases."]}}